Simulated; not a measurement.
{"subject": "A step of wet etching: the In–O bond of InCl₂(H₂O)–OIn(OH)₂(H₂O), attacked in water by H₂O₂, keeping its O–O bond, with 3 further water molecules", "context": "The cluster is a free molecule that stands for one site of In₂O₃, with no lattice to hold it. A metal starts with at most four neighbours here, fewer than it has in many solids, and so may react far more easily than its film. Its levels include its uptake of water, which is taken to be fast, so they aren't like for like with a nonmetal's. It can take up only the case's own few waters, which it shares with any second metal, so it may still have too few. The etchant is met in peroxide baths. Clusters and etchants are crossed systematically, so this needn't be a workable etch, and one step's rate isn't a film's etch rate.", "cluster_smiles": "[OH][In]([OH])(<-[OH2])[O:2][In:1](<-[OH2])([Cl])[Cl]", "etchant_smiles": "[OH:3]O", "numbered_atoms": "1 is the centre, 2 leaves it, and 3 or an atom like it attacks. Protons on N, O, S and halogens are free to move, so the names are of the starting forms.", "total_charge": 0, "method": {"search": "A learned potential (OrbMol-v2), with a correction for the solvent that we fitted to DFT, searched at random for the complexes, intermediates and saddles, with protons passing directly or by way of the other molecules. It kept only paths on which the named etchant breaks the named bond, though a water may bind the centre too, and which leave the cluster's other bonds whole. So an attack by another of the molecules, on another bond or on a capping group may be faster. It also left out structures with a further bridge to a metal, which can be much lower. Most of that search ran on a quicker network that we taught to copy the potential, which then refined the lowest. A second search tried more of the waters on each metal, and other ways of sharing them and their protons, at the minima and saddles of the likelier paths, and a third did so again at those that then seemed to decide the barrier. DFT converged those that seemed clearly lower, and ωB97M-V chose among them. B3LYP-D4 binds each of a metal's ligands about 10 kJ/mol more weakly than ωB97M-V. That, and its liking for H₃O⁺, were then allowed for in choosing those forms, the paths and the side wells. All structures are closed shells, so no path by way of radicals, or of the solid's own electrons and holes, was searched.", "structures_and_vibrations": "B3LYP-D4 in PySCF, in a C-PCM continuum of water with SMD's radii (but at least 2 Å for metals), then converged the lowest candidates, followed each saddle downhill to both its ends by relaxations in short steps, and gave the vibrations, by differences of its forces. Its basis is def2-SVP on H to F, and def2-TZVP on heavier atoms without the main groups' f functions, with diffuse functions on N, chalcogens and halogens. Every structure, vibration and energy here is from DFT or beyond. ", "energies": "Final energies are single points by PySCF, in the def2-TZVPD basis with density fitting, in SMD's continuum of water at 25 °C, with SMD18's radii for Br and I and at least 2 Å for each metal. Elements past Kr have def2's scalar-relativistic core potentials, and there is no other relativity, no spin–orbit coupling and no counterpoise correction. The second continuum is C-PCM, with 1.2 times the van der Waals radii (1.32 Å for H, and at least 2.4 Å for metals) and no surface tensions. The values in a vacuum are on the same structures. There most ions with two or more negative charges don't bind their last electrons, which only the basis holds in. CCSD(T) is a composite estimate of its basis limit in a vacuum, with ωB97M-V's solvation energy added: Hartree–Fock in quadruple zeta, MP2's correlation extrapolated from triple and quadruple zeta (both by PySCF), and Psi4's DLPNO-CCSD(T) less its local MP2 in triple zeta, with its normal cut-offs, but for a tight one on pairs and looser ones on triples. The bases are jun-cc-pV(n+d)Z for H, B to F and Al to Cl, cc-pwCVnZ for the d block, and aug-cc-pwCVnZ less its highest diffuse shell for the heavier p block, with core potentials from Cu on. The d block's outer cores and the heavier p block's d shells are correlated, and other cores are frozen. On 14 small reactions of ours, the local approximation was 0.014 eV (0.6% of their mean size) from canonical CCSD(T) on average, and at most 0.04 eV (3%), and bound every complex a little too weakly.", "charges_and_bond_orders": "Charges, Wiberg's bond orders (both in intrinsic atomic orbitals) and frontier levels are ωB97M-V's in SMD. Atoms are numbered by their lines in that point's own structure, and angles are in degrees.", "free_energies": "A free energy adds to each method's energy the zero-point and thermal terms of a rigid rotor and harmonic oscillator, with Grimme's free-rotor entropy for soft modes, at 1 mol/L. Each state is the lowest arrangement that was found for it, with no symmetry number or entropy of conformers, so values are for one bond. Changes of conformer and of hydrogen bonds, the moves of protons away from an intermediate's centre or within the reactants' and products' complexes, and a metal's uptake of water are all taken to be fast.", "barriers_and_rates": "The barrier is the largest rise in free energy along the path, from the separate reactants, their complex, or any intermediate that is reached before that rise's top. B3LYP-D4, with estimated thermal terms, judges which minima off the path are so reached. But where such a minimum seemed deep enough to raise the barrier, and its way in lay within about 30 kJ/mol of that top, ωB97M-V at 25 °C settles it for all methods. Every method's barrier is along the path that is lowest by ωB97M-V, which needn't be its own lowest. Rates are Eyring's, with no tunnelling or recrossing. The continuum is that of pure water at 25 °C at every temperature, which is a rough stand-in for a hot or concentrated bath, and its own entropy is counted in the energy. Bringing molecules together costs a gas's entropy here, so a barrier from the separate reactants probably grows too fast with temperature, by roughly 15 kJ/mol in 100 K, and these rates give no reliable activation energy."}, "known_errors": "These calculations missed their check against measurements, in every method. On 31 measured rates of molecules in water, ωB97M-V's barriers are 13 kJ/mol (17%) off on average, which is over a hundredfold in rate. It orders 49 of 53 clearly different pairs of molecules' rates rightly, but its differences are about as far off as the measured ones are large. Against 19 etch rates of Si, Ge and their compounds, each taken as one site's barrier, it's 27 kJ/mol (30%) off, and orders only 16 of 21 clear pairs rightly, so it doesn't predict selectivities. Its 22 activation energies are 30 kJ/mol (51%) too low on average. No molecule tested an oxidation, fluoride's attack on Si, or any bond of Si or Ge but Si–O, and nothing tested HfO₂, ZrO₂, a low-k film or any III–V compound but AlN. For metals, ωB97M-V's barriers are 15 kJ/mol (29%) too low on average for eight exchanges on dissolved Al and Ga. Against nine etch rates of metals' oxides they are 44 (54%) too low, and order only 8 of 14 clear pairs rightly. In our own tests, three new searches in place of the one, with an earlier and less thorough way of following them up, moved 102 barriers by 4 kJ/mol (6%) on average, 13 of them by over 10, and by at most 26. Converging and vibrating the structures again in a triple-zeta basis on every atom moved 21 smaller cases' barriers by 1.2 kJ/mol (1.4%) on average, and by at most 4. The forces leave out the grid's response. Adding it, on a finer grid, moved 34 structures' free energies by 0.3 kJ/mol on average (0.4% of a typical barrier), and by at most 3.", "separate_reactants": {"about": "The zero of every level is the cluster alone at 1 mol/L, and the etchant together with its waters at 1 mol/L, each in the continuum. The cluster's form has OH(In) and OH(In)(In) in place of the named form's O(In)(In) and OH₂(In), since none was found that is clearly lower by ωB97M-V. Its metal has taken up no more water there, so the other levels include any that it then binds.", "cluster": {"centre": "In6", "centre's_charge": 1.39, "centre's_neighbours": [{"atoms": "In6–O5", "group": "OH(In), which leaves", "length_ang": 2.118, "bond_order": 0.41, "charge": -0.9, "hydrogen_bonds_accepted": 0}, {"atoms": "In6–O7", "group": "OH", "length_ang": 2.068, "bond_order": 0.52, "charge": -0.9, "hydrogen_bonds_accepted": 1, "angle_from_the_leaving_atom": 98}, {"atoms": "In6–Cl8", "group": "Cl", "length_ang": 2.393, "bond_order": 0.75, "charge": -0.5, "hydrogen_bonds_accepted": 0, "angle_from_the_leaving_atom": 107}, {"atoms": "In6–Cl9", "group": "Cl", "length_ang": 2.396, "bond_order": 0.74, "charge": -0.5, "hydrogen_bonds_accepted": 0, "angle_from_the_leaving_atom": 109}], "highest_filled_eV": -10.834, "lowest_empty_eV": -0.277, "imaginary_modes_counted_as_real_per_cm": ["16i"]}, "etchant_with_its_waters": {"molecules": "H₂O₂ + 3 H₂O", "highest_filled_eV": -10.452}}, "mechanism": "binding first: the metal takes a new group, beside its waters or in place of one, and the bond breaks afterwards", "lowest_path_found": [{"point": "the reactants' complex", "molecules": "In₂H₁₂O₈Cl₂ + H₂O₂", "free_energy_at_25_C_kJ_per_mol": {"ωB97M-V": -45.4, "PBE0-D3(BJ)": -30.9, "r²SCAN-D4": -58.8, "LC-ωPBE-D3(BJ)": -35.5, "ωB97M-V in C-PCM": -69.4}, "energy_without_thermal_terms_by_ωB97M-V_kJ_per_mol": -125.0, "centre": "In6", "centre's_charge": 1.33, "centre's_neighbours": [{"atoms": "In6–O5", "group": "OH(In), which leaves", "length_ang": 2.188, "bond_order": 0.35, "charge": -0.87, "hydrogen_bonds_accepted": 1}, {"atoms": "In6–O7", "group": "OH₂", "length_ang": 2.249, "bond_order": 0.3, "charge": -0.76, "hydrogen_bonds_accepted": 0, "angle_from_the_leaving_atom": 85}, {"atoms": "In6–Cl8", "group": "Cl", "length_ang": 2.473, "bond_order": 0.65, "charge": -0.56, "hydrogen_bonds_accepted": 0, "angle_from_the_leaving_atom": 174}, {"atoms": "In6–Cl9", "group": "Cl", "length_ang": 2.484, "bond_order": 0.63, "charge": -0.57, "hydrogen_bonds_accepted": 0, "angle_from_the_leaving_atom": 88}, {"atoms": "In6–O12", "group": "OH₂", "length_ang": 2.272, "bond_order": 0.28, "charge": -0.74, "hydrogen_bonds_accepted": 0, "angle_from_the_leaving_atom": 89}, {"atoms": "In6–O13", "group": "OH₂", "length_ang": 2.266, "bond_order": 0.27, "charge": -0.74, "hydrogen_bonds_accepted": 0, "angle_from_the_leaving_atom": 87}]}, {"point": "saddle 1", "what": "Between the two ends of its descents, In6–O10 forms.", "unstable_mode_per_cm": "91i", "that_mode_mostly_changes": ["In6–O10"], "free_energy_at_25_C_kJ_per_mol": {"ωB97M-V": -33.1, "PBE0-D3(BJ)": -13.1, "r²SCAN-D4": -45.9, "LC-ωPBE-D3(BJ)": -19.2, "ωB97M-V in C-PCM": -58.2}, "energy_without_thermal_terms_by_ωB97M-V_kJ_per_mol": -109.2, "centre": "In6", "centre's_charge": 1.31, "centre's_neighbours": [{"atoms": "In6–O5", "group": "OH(In), which leaves", "length_ang": 2.163, "bond_order": 0.37, "charge": -0.9, "hydrogen_bonds_accepted": 0}, {"atoms": "In6–O7", "group": "OH₂", "length_ang": 2.261, "bond_order": 0.28, "charge": -0.74, "hydrogen_bonds_accepted": 0, "angle_from_the_leaving_atom": 81}, {"atoms": "In6–Cl8", "group": "Cl", "length_ang": 2.481, "bond_order": 0.64, "charge": -0.57, "hydrogen_bonds_accepted": 0, "angle_from_the_leaving_atom": 163}, {"atoms": "In6–Cl9", "group": "Cl", "length_ang": 2.453, "bond_order": 0.66, "charge": -0.56, "hydrogen_bonds_accepted": 0, "angle_from_the_leaving_atom": 95}, {"atoms": "In6–O10", "group": "OH(O)", "length_ang": 2.968, "bond_order": 0.08, "charge": -0.43, "hydrogen_bonds_accepted": 0, "angle_from_the_leaving_atom": 83}, {"atoms": "In6–O13", "group": "OH", "length_ang": 2.115, "bond_order": 0.47, "charge": -0.94, "hydrogen_bonds_accepted": 1, "angle_from_the_leaving_atom": 86}]}, {"point": "intermediate 1", "what": "an intermediate with the bond whole, and a new group other than water on the metal", "molecules": "In₂H₁₄O₁₀Cl₂", "free_energy_at_25_C_kJ_per_mol": {"ωB97M-V": -50.2, "PBE0-D3(BJ)": -27.9, "r²SCAN-D4": -63.5, "LC-ωPBE-D3(BJ)": -37.0, "ωB97M-V in C-PCM": -83.3}, "energy_without_thermal_terms_by_ωB97M-V_kJ_per_mol": -113.8, "centre": "In6", "centre's_charge": 1.31, "centre's_neighbours": [{"atoms": "In6–O5", "group": "OH(In), which leaves", "length_ang": 2.165, "bond_order": 0.37, "charge": -0.9, "hydrogen_bonds_accepted": 0}, {"atoms": "In6–O7", "group": "OH₂", "length_ang": 2.359, "bond_order": 0.23, "charge": -0.72, "hydrogen_bonds_accepted": 0, "angle_from_the_leaving_atom": 170}, {"atoms": "In6–Cl8", "group": "Cl", "length_ang": 2.476, "bond_order": 0.64, "charge": -0.57, "hydrogen_bonds_accepted": 0, "angle_from_the_leaving_atom": 98}, {"atoms": "In6–Cl9", "group": "Cl", "length_ang": 2.476, "bond_order": 0.64, "charge": -0.56, "hydrogen_bonds_accepted": 0, "angle_from_the_leaving_atom": 93}, {"atoms": "In6–O10", "group": "OH(O)", "length_ang": 2.362, "bond_order": 0.23, "charge": -0.44, "hydrogen_bonds_accepted": 0, "angle_from_the_leaving_atom": 91}, {"atoms": "In6–O13", "group": "OH", "length_ang": 2.142, "bond_order": 0.4, "charge": -0.89, "hydrogen_bonds_accepted": 2, "angle_from_the_leaving_atom": 91}]}, {"point": "saddle 2", "what": "Between the two ends of its descents, H24 moves from O10 to O3.", "unstable_mode_per_cm": "365i", "that_mode_mostly_changes": ["O3–H24", "O10–H24"], "free_energy_at_25_C_kJ_per_mol": {"ωB97M-V": -53.5, "PBE0-D3(BJ)": -32.7, "r²SCAN-D4": -70.1, "LC-ωPBE-D3(BJ)": -41.4, "ωB97M-V in C-PCM": -86.5}, "energy_without_thermal_terms_by_ωB97M-V_kJ_per_mol": -111.4, "note": "By ωB97M-V, with the thermal terms, it lies under a neighbouring minimum, and so is no barrier from that side.", "centre": "In6", "centre's_charge": 1.3, "centre's_neighbours": [{"atoms": "In6–O5", "group": "OH(In), which leaves", "length_ang": 2.175, "bond_order": 0.36, "charge": -0.9, "hydrogen_bonds_accepted": 0}, {"atoms": "In6–O7", "group": "OH₂", "length_ang": 2.369, "bond_order": 0.23, "charge": -0.72, "hydrogen_bonds_accepted": 0, "angle_from_the_leaving_atom": 172}, {"atoms": "In6–Cl8", "group": "Cl", "length_ang": 2.482, "bond_order": 0.63, "charge": -0.57, "hydrogen_bonds_accepted": 0, "angle_from_the_leaving_atom": 99}, {"atoms": "In6–Cl9", "group": "Cl", "length_ang": 2.48, "bond_order": 0.63, "charge": -0.57, "hydrogen_bonds_accepted": 0, "angle_from_the_leaving_atom": 92}, {"atoms": "In6–O10", "group": "OH(O)", "length_ang": 2.297, "bond_order": 0.27, "charge": -0.47, "hydrogen_bonds_accepted": 0, "angle_from_the_leaving_atom": 94}, {"atoms": "In6–O13", "group": "OH", "length_ang": 2.155, "bond_order": 0.38, "charge": -0.89, "hydrogen_bonds_accepted": 2, "angle_from_the_leaving_atom": 89}], "other_changing_bonds": [{"atoms": "O3–H24", "length_ang": 1.25, "bond_order": 0.38}, {"atoms": "O10–H24", "length_ang": 1.169, "bond_order": 0.46}], "other_imaginary_modes_counted_as_real_per_cm": ["42i"]}, {"point": "intermediate 2", "what": "an intermediate with the bond whole, and a new group other than water on the metal", "molecules": "In₂H₁₄O₁₀Cl₂", "free_energy_at_25_C_kJ_per_mol": {"ωB97M-V": -50.2, "PBE0-D3(BJ)": -24.1, "r²SCAN-D4": -62.4, "LC-ωPBE-D3(BJ)": -33.9, "ωB97M-V in C-PCM": -80.2}, "energy_without_thermal_terms_by_ωB97M-V_kJ_per_mol": -121.1, "centre": "In6", "centre's_charge": 1.3, "centre's_neighbours": [{"atoms": "In6–O5", "group": "OH(In), which leaves", "length_ang": 2.175, "bond_order": 0.36, "charge": -0.91, "hydrogen_bonds_accepted": 0}, {"atoms": "In6–O7", "group": "OH₂", "length_ang": 2.35, "bond_order": 0.23, "charge": -0.72, "hydrogen_bonds_accepted": 0, "angle_from_the_leaving_atom": 82}, {"atoms": "In6–Cl8", "group": "Cl", "length_ang": 2.489, "bond_order": 0.62, "charge": -0.57, "hydrogen_bonds_accepted": 0, "angle_from_the_leaving_atom": 92}, {"atoms": "In6–Cl9", "group": "Cl", "length_ang": 2.485, "bond_order": 0.63, "charge": -0.57, "hydrogen_bonds_accepted": 0, "angle_from_the_leaving_atom": 163}, {"atoms": "In6–O10", "group": "O(O)", "length_ang": 2.178, "bond_order": 0.39, "charge": -0.56, "hydrogen_bonds_accepted": 1, "angle_from_the_leaving_atom": 95}, {"atoms": "In6–O13", "group": "OH₂", "length_ang": 2.284, "bond_order": 0.26, "charge": -0.75, "hydrogen_bonds_accepted": 0, "angle_from_the_leaving_atom": 79}]}, {"point": "saddle 3", "what": "Between the two ends of its descents, In6–O5 breaks.", "unstable_mode_per_cm": "84i", "that_mode_mostly_changes": ["O5–In6"], "free_energy_at_25_C_kJ_per_mol": {"ωB97M-V": -12.5, "PBE0-D3(BJ)": 3.4, "r²SCAN-D4": -29.9, "LC-ωPBE-D3(BJ)": -1.1, "ωB97M-V in C-PCM": -41.0}, "energy_without_thermal_terms_by_ωB97M-V_kJ_per_mol": -79.6, "centre": "In6", "centre's_charge": 1.31, "centre's_neighbours": [{"atoms": "In6–O5", "group": "OH(In), which leaves", "length_ang": 3.036, "bond_order": 0.07, "charge": -0.9, "hydrogen_bonds_accepted": 1}, {"atoms": "In6–O7", "group": "OH₂", "length_ang": 2.259, "bond_order": 0.28, "charge": -0.75, "hydrogen_bonds_accepted": 0, "angle_from_the_leaving_atom": 54}, {"atoms": "In6–Cl8", "group": "Cl", "length_ang": 2.441, "bond_order": 0.69, "charge": -0.54, "hydrogen_bonds_accepted": 0, "angle_from_the_leaving_atom": 158}, {"atoms": "In6–Cl9", "group": "Cl", "length_ang": 2.463, "bond_order": 0.64, "charge": -0.55, "hydrogen_bonds_accepted": 0, "angle_from_the_leaving_atom": 75}, {"atoms": "In6–O10", "group": "O(O)", "length_ang": 2.187, "bond_order": 0.38, "charge": -0.56, "hydrogen_bonds_accepted": 1, "angle_from_the_leaving_atom": 84}, {"atoms": "In6–O13", "group": "OH", "length_ang": 2.128, "bond_order": 0.42, "charge": -0.89, "hydrogen_bonds_accepted": 2, "angle_from_the_leaving_atom": 90}]}, {"point": "the products' complex", "molecules": "InH₇O₅Cl₂ + InH₇O₅", "free_energy_at_25_C_kJ_per_mol": {"ωB97M-V": -25.7, "PBE0-D3(BJ)": -13.0, "r²SCAN-D4": -43.0, "LC-ωPBE-D3(BJ)": -15.8, "ωB97M-V in C-PCM": -55.6}, "energy_without_thermal_terms_by_ωB97M-V_kJ_per_mol": -100.4, "centre": "In6", "centre's_charge": 1.32, "centre's_neighbours": [{"atoms": "In6–O5", "group": "OH₂(In), which leaves", "length_ang": 4.104, "bond_order": 0, "charge": -0.76, "hydrogen_bonds_accepted": 0}, {"atoms": "In6–O1", "group": "OH₂", "length_ang": 2.316, "bond_order": 0.25, "charge": -0.74, "hydrogen_bonds_accepted": 0}, {"atoms": "In6–O7", "group": "OH₂", "length_ang": 2.237, "bond_order": 0.3, "charge": -0.76, "hydrogen_bonds_accepted": 0}, {"atoms": "In6–Cl8", "group": "Cl", "length_ang": 2.485, "bond_order": 0.63, "charge": -0.57, "hydrogen_bonds_accepted": 0}, {"atoms": "In6–Cl9", "group": "Cl", "length_ang": 2.466, "bond_order": 0.65, "charge": -0.56, "hydrogen_bonds_accepted": 0}, {"atoms": "In6–O10", "group": "O(O)", "length_ang": 2.18, "bond_order": 0.39, "charge": -0.56, "hydrogen_bonds_accepted": 1}, {"atoms": "In6–O13", "group": "OH₂", "length_ang": 2.278, "bond_order": 0.27, "charge": -0.75, "hydrogen_bonds_accepted": 0}]}], "barrier": {"at_25_C_kJ_per_mol": {"ωB97M-V": 37.7, "PBE0-D3(BJ)": 34.3, "r²SCAN-D4": 33.5, "LC-ωPBE-D3(BJ)": 35.9, "ωB97M-V in C-PCM": 42.3}, "range_over_the_methods_kJ_per_mol": 8.8, "that_range_as_percent_of_ωB97M-V's_barrier": 23, "by_ωB97M-V_it_runs": "from intermediate 2 to saddle 3", "its_parts_by_ωB97M-V_kJ_per_mol": {"energy_in_a_vacuum": 22.1, "the_continuum": 19.3, "zero_point_energy": -5.1, "thermal_enthalpy": -2.4, "minus_T_times_entropy": 3.8}, "the_same_rise_by_the_structures'_B3LYP-D4_kJ_per_mol": 31.3}, "rates": [{"celsius": 25, "barrier_by_ωB97M-V_kJ_per_mol": 37.7, "log10_of_the_rate_per_second_with_1_mol_per_L_of_etchant": {"ωB97M-V": 6.2, "PBE0-D3(BJ)": 6.8, "r²SCAN-D4": 6.9, "LC-ωPBE-D3(BJ)": 6.5, "ωB97M-V in C-PCM": 5.4}}, {"celsius": 80, "barrier_by_ωB97M-V_kJ_per_mol": 38.9, "log10_of_the_rate_per_second_with_1_mol_per_L_of_etchant": {"ωB97M-V": 7.1, "PBE0-D3(BJ)": 7.9, "r²SCAN-D4": 7.7, "LC-ωPBE-D3(BJ)": 7.4, "ωB97M-V in C-PCM": 6.4}}], "another_path": {"mechanism": "binding first: the metal takes a new group, beside its waters or in place of one, and the bond breaks afterwards", "points": ["the reactants' complex", "saddle 1", "intermediate 1", {"point": "saddle 4", "what": "Between the two ends of its descents, In6–O5 breaks and H19 moves from O7 to O5.", "unstable_mode_per_cm": "92i", "that_mode_mostly_changes": ["O5–In6"], "free_energy_at_25_C_kJ_per_mol": {"ωB97M-V": -9.3, "PBE0-D3(BJ)": 4.8, "r²SCAN-D4": -28.7, "LC-ωPBE-D3(BJ)": 0.1, "ωB97M-V in C-PCM": -41.5}, "energy_without_thermal_terms_by_ωB97M-V_kJ_per_mol": -69.3, "centre": "In6", "centre's_charge": 1.32, "centre's_neighbours": [{"atoms": "In6–O5", "group": "OH(In), which leaves", "length_ang": 3.011, "bond_order": 0.07, "charge": -0.9, "hydrogen_bonds_accepted": 1}, {"atoms": "In6–O7", "group": "OH₂", "length_ang": 2.209, "bond_order": 0.32, "charge": -0.76, "hydrogen_bonds_accepted": 0, "angle_from_the_leaving_atom": 54}, {"atoms": "In6–Cl8", "group": "Cl", "length_ang": 2.43, "bond_order": 0.7, "charge": -0.53, "hydrogen_bonds_accepted": 0, "angle_from_the_leaving_atom": 158}, {"atoms": "In6–Cl9", "group": "Cl", "length_ang": 2.451, "bond_order": 0.66, "charge": -0.55, "hydrogen_bonds_accepted": 0, "angle_from_the_leaving_atom": 80}, {"atoms": "In6–O10", "group": "OH(O)", "length_ang": 2.304, "bond_order": 0.27, "charge": -0.45, "hydrogen_bonds_accepted": 0, "angle_from_the_leaving_atom": 83}, {"atoms": "In6–O13", "group": "OH", "length_ang": 2.107, "bond_order": 0.45, "charge": -0.89, "hydrogen_bonds_accepted": 2, "angle_from_the_leaving_atom": 89}], "other_changing_bonds": [{"atoms": "O5–H19", "length_ang": 1.456, "bond_order": 0.22}, {"atoms": "O7–H19", "length_ang": 1.048, "bond_order": 0.61}]}, "the products' complex"], "barrier_at_25_C_kJ_per_mol": {"ωB97M-V": 41.0, "PBE0-D3(BJ)": 35.6, "r²SCAN-D4": 34.8, "LC-ωPBE-D3(BJ)": 37.2, "ωB97M-V in C-PCM": 41.8}}, "net_reaction": {"about": "That bond's reaction with the neutral reagent, between separate molecules in the continuum with no explicit water, each at 1 mol/L but for water, which is pure. The form of [OH][In]([OH])(<-[OH2])[O][In](<-[OH2])([Cl])[Cl] that is used has OH(In) and OH(In)(In) in place of the named form's O(In)(In) and OH₂(In), since none was found that is clearly lower by ωB97M-V. Against eight measured equilibria, ωB97M-V's net reactions are 28 kJ/mol (109%) too favourable for the four in which HF replaces a borate's OH, and 6 (47%) off on average for the rest.", "smiles": "OO + [OH][In]([OH])(<-[OH2])[O][In](<-[OH2])([Cl])[Cl] >> O[O][In](<-[OH2])([Cl])[Cl] + [OH][In]([OH])([OH])<-[OH2]", "free_energy_at_25_C_kJ_per_mol": {"ωB97M-V": 49.4, "PBE0-D3(BJ)": 54.3, "r²SCAN-D4": 49.1, "LC-ωPBE-D3(BJ)": 55.9, "CCSD(T)": 48.7, "ωB97M-V in C-PCM": 55.5}, "energy_without_thermal_terms_by_ωB97M-V_kJ_per_mol": 71.2}, "other_saddles_or_held_points": {"about": "These are the structures' own B3LYP-D4 energies, with no thermal terms, above the reactants' complex. None is on the paths above.", "list": [{"between": ["the reactants' complex", "intermediate 2"], "is_a_saddle": true, "energy_kJ_per_mol": 37.0, "changing_bonds_ang": ["O–H 1.53", "In–O 3.47", "O–H 1.03"]}, {"between": ["the products' complex", "an intermediate with the bond whole, and a new group other than water on the metal"], "is_a_saddle": true, "energy_kJ_per_mol": 47.7, "changing_bonds_ang": ["O–In 3.22"]}, {"between": ["intermediate 1", "an intermediate with the bond whole, and a new group other than water on the metal"], "is_a_saddle": true, "energy_kJ_per_mol": 48.8, "changing_bonds_ang": ["O–In 2.44", "O–H 1.15", "O–H 1.28"]}]}, "starts_in_the_search": 11664, "series": ["MCl₂(H₂O)–OM(OH)₂(H₂O), in which what changes is the element M", "InCl₂(H₂O)–OIn(OH)₂(H₂O) with each etchant"], "structures_ang": {"the separate cluster": ["O -0.999 3.155 0.331", "In 0.206 1.524 0.447", "O 2.016 1.496 1.379", "O 0.513 0.874 -1.607", "O -0.950 -0.185 0.965", "In -0.608 -2.135 0.211", "O -0.025 -1.596 -1.698", "Cl -2.702 -3.293 0.275", "Cl 1.088 -3.208 1.520", "H -0.567 3.906 0.769", "H 2.294 0.572 1.488", "H -0.043 1.347 -2.248", "H -1.247 -0.176 1.890", "H 0.311 -0.142 -1.712", "H 0.716 -2.138 -2.011"], "the reactants' complex": ["O 0.644 -1.053 -1.437", "In 0.061 -1.645 0.499", "O -1.471 -2.958 0.894", "O 1.455 -0.971 1.898", "O -1.112 0.228 0.505", "In -0.179 2.207 0.506", "O 0.926 1.479 2.324", "Cl 1.100 4.324 0.501", "Cl -2.182 3.068 1.696", "O -2.412 -0.314 -1.771", "O -1.333 0.146 -2.615", "O -1.014 2.572 -1.575", "O 1.462 1.315 -0.778", "O 1.346 -3.591 0.260", "H 1.226 -1.689 -1.879", "H -2.304 -2.463 0.937", "H 1.245 0.380 -1.102", "H 2.303 1.248 -0.299", "H 1.178 0.481 2.212", "H -1.747 0.210 1.239", "H -0.537 -0.385 -2.272", "H 0.966 -4.223 -0.373", "H -2.074 -0.065 -0.862", "H -1.130 1.701 -2.057", "H -1.887 2.998 -1.579", "H 1.471 -1.534 2.686", "H 1.751 1.959 2.498", "H 2.249 -3.423 -0.057"], "saddle 1": ["O 0.200 0.662 -1.520", "In -1.116 1.041 0.085", "O -2.558 1.683 1.418", "O 0.588 2.226 1.036", "O -0.467 -0.787 1.032", "In 0.885 -2.351 0.392", "O -0.074 -1.875 -1.599", "Cl 2.594 -3.645 -0.857", "Cl -0.530 -4.199 1.165", "O 2.505 -0.051 -0.555", "O 2.677 0.557 0.746", "O -2.636 -0.245 -1.127", "O 2.155 -1.662 1.937", "O -1.795 2.896 -1.131", "H 0.106 1.267 -2.270", "H -2.652 1.027 2.124", "H 0.434 2.431 1.972", "H 1.406 1.653 1.007", "H 0.046 -0.871 -1.751", "H -0.346 -0.650 1.984", "H 2.527 -0.261 1.344", "H -2.264 3.553 -0.591", "H -2.193 -1.063 -1.419", "H 1.653 0.354 -0.916", "H 2.959 -2.203 1.981", "H -3.390 -0.538 -0.588", "H 0.354 -2.330 -2.343", "H -1.067 3.381 -1.556"], "intermediate 1": ["O -1.369 2.721 1.637", "In -0.755 1.621 -0.328", "O -0.551 0.416 -2.071", "O -3.070 1.473 -0.578", "O -0.910 -0.105 0.934", "In 0.283 -1.911 0.874", "O 1.705 -3.744 0.450", "Cl 0.467 -2.304 3.312", "Cl -1.663 -3.359 0.376", "O 0.536 -1.720 -1.467", "O 1.932 -1.528 -1.798", "O 1.381 1.683 0.370", "O 2.071 -0.749 0.667", "O -0.708 3.550 -1.096", "H -1.004 3.620 1.696", "H -0.074 0.880 -2.776", "H -3.376 0.565 -0.744", "H 1.240 -4.594 0.376", "H -3.557 1.765 0.211", "H -1.836 -0.308 1.133", "H 2.762 -0.983 1.302", "H -0.651 3.499 -2.062", "H 1.736 0.728 0.517", "H 0.078 -0.793 -1.766", "H 1.971 2.107 -0.271", "H 2.270 -1.171 -0.922", "H -1.057 2.261 2.434", "H 2.148 -3.620 -0.408"], "saddle 2": ["O -1.392 2.759 1.586", "In -0.775 1.602 -0.338", "O -0.534 0.335 -2.062", "O -3.076 1.410 -0.642", "O -0.924 -0.088 0.962", "In 0.235 -1.922 0.826", "O 1.584 -3.821 0.396", "Cl 0.494 -2.379 3.252", "Cl -1.803 -3.267 0.393", "O 0.479 -1.774 -1.453", "O 1.881 -1.625 -1.793", "O 1.360 1.675 0.331", "O 2.033 -0.746 0.647", "O -0.749 3.484 -1.202", "H -1.023 3.657 1.632", "H -0.026 0.766 -2.765", "H -3.383 0.487 -0.663", "H 2.108 -3.649 -0.407", "H -3.592 1.835 0.063", "H -1.851 -0.288 1.163", "H 2.709 -0.969 1.303", "H -0.786 3.389 -2.166", "H 1.710 0.713 0.486", "H 0.004 -0.757 -1.779", "H 1.945 2.085 -0.325", "H 2.230 -1.232 -0.940", "H -1.098 2.315 2.399", "H 2.239 -3.995 1.093"], "intermediate 2": ["O -1.354 2.206 2.111", "In -0.422 1.406 0.441", "O 0.486 0.974 -1.410", "O -2.401 1.651 -0.767", "O -0.775 -0.704 0.791", "In 0.662 -2.235 0.220", "O -1.275 -3.562 0.122", "Cl 1.042 -2.884 2.593", "Cl 1.774 -4.140 -0.923", "O 2.379 -0.896 0.273", "O 2.777 -0.373 -1.025", "O 1.632 1.273 1.383", "O -0.022 -1.511 -1.835", "O -0.018 3.642 -0.083", "H -1.690 1.482 2.661", "H 0.345 1.662 -2.076", "H -2.565 0.906 -1.369", "H -3.186 1.699 -0.195", "H -2.066 -3.020 -0.038", "H -1.074 -0.847 1.702", "H 2.013 0.225 -1.255", "H -0.124 4.233 0.681", "H 2.003 0.378 1.033", "H 0.121 -0.503 -1.816", "H 0.531 -1.851 -2.556", "H 1.588 1.196 2.349", "H -1.260 -4.215 -0.598", "H 0.881 3.806 -0.413"], "saddle 3": ["O -2.067 2.741 -0.425", "In -1.293 0.914 0.149", "O -0.600 0.316 -1.882", "O -3.403 0.092 -0.375", "O -0.813 -1.018 0.747", "In 2.060 -1.768 0.114", "O 0.240 -3.011 -0.381", "Cl 3.948 -3.170 -0.545", "Cl 1.754 -2.390 2.477", "O 1.595 -0.935 -1.854", "O 2.552 0.114 -2.187", "O 0.653 1.767 0.859", "O 2.656 0.244 0.465", "O -2.158 1.236 2.290", "H -1.390 3.425 -0.312", "H -0.489 1.070 -2.482", "H -3.807 0.515 -1.151", "H -3.398 -0.859 -0.571", "H -0.398 -2.306 -0.004", "H -0.709 -1.104 1.707", "H 2.787 0.455 -1.287", "H -2.061 2.148 2.612", "H 0.857 2.622 0.447", "H 0.302 -0.201 -1.877", "H 3.367 0.323 1.118", "H 1.480 1.168 0.719", "H 0.072 -3.065 -1.337", "H -1.738 0.677 2.965"], "the products' complex": ["O 3.492 -1.135 1.063", "In -1.605 1.425 -0.228", "O 0.467 1.722 -0.215", "O -1.618 2.289 -2.409", "O -1.429 0.616 1.855", "In 1.420 -2.054 0.589", "O -0.727 -2.402 0.069", "Cl 1.332 -3.676 2.470", "Cl 2.361 -3.623 -1.065", "O 0.882 -0.442 1.955", "O 1.760 0.711 1.852", "O -2.085 -0.484 -0.908", "O 1.419 -0.525 -1.100", "O -2.991 2.817 0.357", "H 3.172 -0.243 1.356", "H 0.740 2.523 -0.687", "H -0.985 1.852 -3.003", "H -2.480 2.217 -2.853", "H -1.254 -2.740 0.811", "H -0.522 0.132 1.933", "H 1.346 1.222 1.095", "H -3.233 3.373 -0.399", "H -2.112 -0.038 2.071", "H 0.887 -0.812 -1.858", "H 1.056 0.380 -0.827", "H -2.083 -0.520 -1.876", "H -1.260 -1.608 -0.330", "H 4.049 -0.979 0.283"], "saddle 4": ["O -2.488 1.680 1.558", "In -1.431 0.518 0.195", "O -0.746 -0.574 -1.485", "O -2.648 1.768 -1.375", "O -0.311 -0.785 1.434", "In 2.562 -1.049 0.572", "O 1.121 -2.700 0.852", "Cl 4.603 -2.158 -0.143", "Cl 2.857 -0.815 2.994", "O 1.635 -1.102 -1.536", "O 2.200 -0.048 -2.350", "O 0.197 2.067 -0.063", "O 2.536 0.988 0.037", "O -3.294 -0.904 0.084", "H -2.218 1.432 2.455", "H -1.001 -0.169 -2.328", "H -3.031 2.571 -0.984", "H -2.110 2.080 -2.122", "H 0.348 -2.044 1.116", "H -0.322 -0.552 2.373", "H 2.445 0.611 -1.643", "H -3.777 -0.948 0.926", "H 1.136 1.682 0.023", "H 0.549 -0.857 -1.515", "H 3.259 1.495 0.435", "H 0.126 2.770 0.601", "H 0.868 -3.135 0.020", "H -3.064 -1.823 -0.131"]}, "run_times": ["search by a learned potential (OrbMol-v2) plus a model of solvation (28 atoms): 744 s on 32 vCPUs (AMD EPYC).", "convergence of saddles, with the descents to their ends, by B3LYP-D4 in C-PCM water, in PySCF, 12 runs (28 atoms): 682 to 3,092 s each on 16 vCPUs (AMD EPYC, Intel Xeon).", "relaxation of the lowest candidates by B3LYP-D4 in C-PCM water, in PySCF, 8 runs (28 atoms): 311 to 924 s each on 16 vCPUs (AMD EPYC, Intel Xeon).", "search by a learned potential (OrbMol-v2) plus a model of solvation, 7 runs (13 to 28 atoms): 80 to 1,804 s each on 16 vCPUs (AMD EPYC, Intel Xeon).", "vibrations by B3LYP-D4 in C-PCM water, in PySCF, 13 runs (28 atoms): 815 to 1,869 s each on 32 vCPUs (AMD EPYC, Intel Xeon).", "def2-TZVPD single points in PySCF, in four functionals in SMD water, and in ωB97M-V also in C-PCM and a vacuum, 20 runs (28 atoms): 707 to 1,697 s each on 8 vCPUs (AMD EPYC, Intel Xeon).", "relaxation of the lowest candidates by B3LYP-D4 in C-PCM water, in PySCF (15 atoms): 337 s on 8 vCPUs (AMD EPYC).", "vibrations by B3LYP-D4 in C-PCM water, in PySCF (15 atoms): 298 s on 16 vCPUs (AMD EPYC).", "relaxation of the lowest candidates by B3LYP-D4 in C-PCM water, in PySCF, 4 runs (4 to 13 atoms): 19 to 310 s each on 4 vCPUs (AMD EPYC, Intel Xeon).", "vibrations by B3LYP-D4 in C-PCM water, in PySCF, 4 runs (4 to 13 atoms): 13 to 253 s each on 4 vCPUs (AMD EPYC, Intel Xeon).", "search by a learned potential (OrbMol-v2) plus a model of solvation, 3 runs (4 to 10 atoms): 60 to 211 s each on 4 vCPUs (AMD EPYC).", "def2-TZVPD single points in PySCF, in four functionals in SMD water, and in ωB97M-V also in C-PCM and a vacuum, 5 runs (4 to 15 atoms): 22 to 442 s each on 4 vCPUs (AMD EPYC, Intel Xeon)."]}